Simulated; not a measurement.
{"formula": "Sr3Ga3TaSi2O14", "space_group": "P321", "property": "Seebeck coefficient against doping and temperature", "of": {"carriers": "holes"}, "method": {"name": "Boltzmann equation at a constant relaxation time, on HSE06's bands with spin–orbit coupling, as our own script fitted them to its levels and r²SCAN's", "program": "The DFT code and BoltzTraP2 26.3.1"}, "notes": ["BoltzTraP2 interpolated the bands from 71 k-points that symmetry leaves distinct, and misses further points near the edges by about 2 meV.", "Each mass is that of one parabolic band with as many holes and the same conductivity or Seebeck coefficient.", "The values without an axis are for grains of all orientations side by side.", "While one sign of carrier conducts, the coefficient depends on how the relaxation time changes with energy, and not on its length. The second set of values has scattering in proportion to the density of states, which in doped crystals missed measurements by more, nearly always falling short, and sometimes had the wrong sign.", "Doping only moves the Fermi level in the static crystal's bands, which is crude at 10²¹ per cm³. Phonon drag and polarons are left out, and whether the crystal can be so doped or so heated isn't calculated.", "The remaining notes are on the crystal's structure and ground state.", "In a wide-gap oxide of Ti, V, Nb, Ta, Mo or W, the gap in r²SCAN is typically 0 to 15% below the measured edge of absorption, by our tests."], "caution": "Some of these results are doubtful; see the notes after them.", "structure": {"cell": {"a": 8.306, "c": 5.079}, "sites": [["Sr", "3e", 0.4282, 0, 0], ["Ga", "3f", 0.7457, 0, 0.5], ["Ta", "1a", 0, 0, 0], ["Si", "2d", "1/3", "2/3", 0.5357], ["O", "2d", "1/3", "2/3", 0.2214], ["O", "6g", 0.0949, 0.2218, 0.2311], ["O", "6g", 0.167, 0.6927, 0.6692]], "relaxed_in": "r²SCAN", "starting_structure": "a measured one from the Crystallography Open Database"}, "values": {"net_doping_per_cm3": [1e+18, 1e+19, 1e+20, 1e+21], "seebeck_coefficient_microvolt_per_K": {"300 K": [740, 542, 344, 146], "600 K": [790, 592, 393, 193], "900 K": [827, 628, 430, 232]}, "seebeck_coefficient_with_scattering_by_density_of_states_microvolt_per_K": {"300 K": [648, 450, 258, 97], "600 K": [751, 552, 355, 162], "900 K": [798, 600, 402, 205]}, "seebeck_coefficient_by_axis_microvolt_per_K": {"a": {"300 K": [729, 531, 334, 146], "600 K": [810, 612, 414, 220], "900 K": [862, 663, 465, 270]}, "c": {"300 K": [744, 545, 347, 146], "600 K": [784, 586, 387, 186], "900 K": [816, 617, 419, 219]}}, "conductivity_over_relaxation_time_1e18_per_ohm_m_s": {"300 K": [0.0061, 0.061, 0.6, 5.1], "600 K": [0.0033, 0.033, 0.33, 2.9], "900 K": [0.0022, 0.022, 0.21, 2.0]}, "conductivity_over_relaxation_time_by_axis_1e18_per_ohm_m_s": {"a": {"300 K": [0.0019, 0.019, 0.18, 1.5], "600 K": [0.0011, 0.011, 0.11, 0.95], "900 K": [0.00078, 0.0078, 0.078, 0.74]}, "c": {"300 K": [0.015, 0.15, 1.4, 12], "600 K": [0.0079, 0.079, 0.78, 6.9], "900 K": [0.0049, 0.049, 0.49, 4.4]}}, "fermi_level_below_the_valence_band_top_eV": {"300 K": [-0.16, -0.1, -0.04, 0.03], "600 K": [-0.39, -0.27, -0.15, -0.02], "900 K": [-0.63, -0.45, -0.27, -0.09]}, "conductivity_mass_in_electron_masses": {"300 K": [4.6, 4.6, 4.7, 5.5], "600 K": [8.4, 8.4, 8.5, 9.6], "900 K": [13, 13, 13, 14]}, "seebeck_mass_in_electron_masses": {"300 K": [6.8, 6.8, 6.7, 5.9], "600 K": [5.0, 5.0, 4.9, 4.5], "900 K": [4.4, 4.4, 4.4, 4.2]}, "highest_power_factor_over_relaxation_time_1e10_W_per_m_K2_s": {"300 K": 12, "600 K": 11, "900 K": 11}, "doping_at_that_power_factor_per_cm3": {"300 K": 6e+20, "600 K": 9e+20, "900 K": 1e+21}, "seebeck_coefficient_at_that_power_factor_microvolt_per_K": {"300 K": 193, "600 K": 200, "900 K": 232}, "gap_of_these_bands_eV": 5.79}, "ground_state": {"method": "r²SCAN", "program": "dft", "energy_above_hull_meV_per_atom": 0, "magnetic_order": "none"}, "notes_on_the_results": {"notes": ["The bands are r²SCAN's, corrected by a fit to HSE06's own levels at 36 k-points. Near the edges the fit misses a point that is left out of it by about 2 meV, on average.", "The bands have a gap of 5.79 eV, against a gap of 4.70 eV in r²SCAN with spin–orbit coupling.", "Within 0.3 eV of their top, the valence bands have maxima at a point near k = (0, 0, 0.32) (2 valleys), at M (one valley, 0.03 eV lower), at A (one valley, 0.12 eV lower), at A (one valley, 0.16 eV lower) and further off at other points. Here k is in the reciprocal axes of the conventional cell. Valleys with a barrier of under 15 meV between them count as one.", "The highest power factor is sought among the dopings of 10¹⁷ to 10²¹ per cm³ that give the coefficient the carriers' own sign, and leave the Fermi level within 0.5 eV of the gap. At 900 K it is still rising at one of those limits."], "on_the_method": {"known_error": "In our only tests with gaps over 1 eV in r²SCAN, on three oxides and TiCoSb, whose gaps reach 2.2 eV, it fell short of all 14 measured coefficients, typically by a third."}}, "run_times": {"this_property": ["r²SCAN+SOC single point with band energies, 4 runs (23 atoms, 36 k-points): from 25 s (bands at 6 k-points) to 88 s (bands at 58 k-points) on 16 vCPUs (AMD EPYC), summing to 3.6 min.", "Gaussian-process model of a hybrid's correction to the bands, 3 runs: 1 to 3 s each on 4 vCPUs, summing to 6 s.", "HSE06+SOC single point with band energies, 3 runs (23 atoms, 16 k-points, light settings): from 2.9 min (bands at 9 k-points) to 4.6 min (bands at 12 k-points) on 32 vCPUs (AMD EPYC), summing to 10 min.", "BoltzTraP2, band interpolation and Boltzmann transport (23 atoms, 38 bands, 71 irreducible k-points): 14 s on 4 vCPUs (AMD EPYC).", "BoltzTraP2, band interpolation and search for valleys (23 atoms, 38 bands, 71 irreducible k-points): 4 s on 4 vCPUs (AMD EPYC).", "Together these used 6.6 vCPU-hours."]}}